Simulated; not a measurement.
{"property": "XPS core-level shifts at a defect", "host": "β-Si₃N₄", "formula": "Si3N4", "space_group": "P6_3/m", "defect": "As on a site of N", "symbol": "As_N(0)", "charge": 0, "series": ["Core-level shifts of As in β-Si₃N₄", "Core-level shifts of the host's atoms around a guest on a site of N in β-Si₃N₄"], "method": "Every value is calculated by DFT, and not measured, in the plane-wave PAW program VASP 6.6.1. The cell has 168 sites, on a lattice from r²SCAN in our DFT code, with one mean-value k-point, a cutoff of 410 eV and the PAW files As_GW, N and Si_GW. The start is the lowest state of this charge in an earlier search of many sites, shapes and spins, in r²SCAN and HSE06. Its relaxation is in the meta-GGA r²SCAN, as a closed shell. That state's bonds, charges and core levels are used to choose at most three atoms, within 5.5 Å of the defect. On that structure, r²SCAN, the screened hybrid HSE06 and the GGA PBEsol give each one's binding energy as the difference of two total energies (ΔSCF), without and with a whole core hole. Its electron leaves the cell, the valence electrons relax, and the atoms and the other core electrons are held. The hole has no spin, and there is no spin–orbit coupling. Such an energy holds a constant of the PAW file, so only its shift is given, from a reference in the same supercell. Our own code aligns each cell with the perfect one by its far atoms' core levels, and takes out the potential of a charged defect's images, as Kumagai and Oba's point charges (Phys. Rev. B 89, 195205) in the crystal's calculated static permittivity. Bader charges are from critic2, with the smooth valence density summed in the whole density's basins, so they can differ from all-electron ones. The warm-ups start from neutral atoms' density, which in a charged cell draws a harmless warning from VASP's mixer (BRMIX).", "definitions": "A positive shift is to a higher binding energy. It's that between two peaks of one sample, with one Fermi level, in the limit of few defects. A defect that moves the Fermi level also moves all the peaks together, which isn't counted. A charged defect's own potential is counted, with no screening by free carriers or by a nearby defect of the other sign. The initial-state part is from the Kohn–Sham core level in the ground state, and the screening part is the rest, which is negative where the electrons screen the hole better than at the reference. The final state is the one that an SCF with a closed shell reached, and there are no satellites, widths or intensities. Few atoms lie beside a dilute defect, so a shift doesn't show that its peak could be seen. A small v is a vacancy.", "lab_check": "This method missed its lab check, whose mark was a mean miss of 25%. On 36 shifts of a host's atom with one or two known bonds changed, r²SCAN's mean miss was 0.63 eV, or 56% of the measured shifts' mean size (59% in HSE06 and 52% in PBEsol). Of the 34 that were measured at 0.3 eV or more, it gave 33 the right sign and 1 almost no shift, but it gave the smaller shift of Si–H in silicon the wrong sign. All are lines of O, C, Si, Ge or As, so no metal's line was checked, and none was measured at a lone defect in a bulk crystal. They are of the same bond at a surface, at an interface or in a film, where its strain, screening and charge differ. Our shift was too large in 13 of the 14 where our defect was charged (mostly O–H), and too small in 15 of the 22 where it was neutral. On 6 shifts between two forms of a guest, mostly in heavily doped or implanted samples, r²SCAN's mean miss was 2.55 eV (89%), with every sign right. Most of that miss is from two shifts in SiO₂ between forms of opposite charge, which it made about 2.5 times too large.", "known_error": "In our tests in r²SCAN, a cell about twice as large moved 35 shifts at 16 charged defects by a mean 0.02 eV (1.5% of their mean size) and at most 0.08, and 12 shifts at 6 neutral ones by a mean 0.04 eV (6%) and at most 0.15, at a deep defect in silicon. A cutoff of 600 eV with harder PAW files for the light elements moved 20 shifts by a mean 0.01 eV (0.7%). Like atoms' core levels in the perfect cells differ by up to 0.04 eV, and mostly by under 0.01, so a shift of under 0.1 eV means little. Searching 47 defects again, with three times the random moves, found a state that was over 0.1 eV lower at 5 of their 154 stable charges (3%), all in oxides.", "notes": ["This PAW file for As freezes the shallow 3d shell that holds the hole, which can put its shifts off, above all beside O or F. ", "In our tests on a few gas molecules, the frozen core of this PAW file for Si made Si 2p shifts about 10% larger than all-electron ΔSCF's in PySCF with bonds to F or Cl, and about 20% with bonds to O."], "lines": [{"line": "As 3d", "atom": "As1", "which": "the defect's own As", "neighbours_in_r²SCAN": "3 Si at 2.16 to 2.19 Å and 2 N at 2.78 to 2.79 Å", "Bader_charge_in_r²SCAN_e": -1.64, "against": "the line of As_Si(+1) in the same crystal", "shift_eV": {"r²SCAN": -5.11, "HSE06": -5.14, "PBEsol": -4.72}, "agreement_between_methods": "The three methods agree on the sign. They span 0.42 eV, or 8% of their mean size.", "parts_in_r²SCAN_eV": {"initial_state": -5.26, "screening": 0.15}, "alignment_and_images_included_in_r²SCAN_eV": -0.36, "reference_sites_in_r²SCAN": [{"neighbours": "4 N at 1.78 Å", "Bader_charge_e": 2.31}]}, {"line": "Si 2p", "atom": "Si4", "which": "the Si whose bonds the defect changes most, or one of several such, which is on or near a site of its own, 2.2 Å from the nearest part of the defect", "neighbours_in_r²SCAN": "3 N at 1.72 to 1.75 Å and 1 As at 2.19 Å", "Bader_charge_in_r²SCAN_e": 2.83, "against": "the line of Si in the perfect crystal", "shift_eV": {"r²SCAN": -0.75, "HSE06": -0.73, "PBEsol": -0.7}, "agreement_between_methods": "The three methods agree on the sign. They span 0.05 eV, or 7% of their mean size.", "parts_in_r²SCAN_eV": {"initial_state": -0.39, "screening": -0.36}, "alignment_and_images_included_in_r²SCAN_eV": 0.08, "reference_sites_in_r²SCAN": [{"neighbours": "4 N at 1.73 to 1.74 Å", "Bader_charge_e": 3.08}]}, {"line": "N 1s", "atom": "N20", "which": "of the N at and around the defect, the one with the largest initial-state shift, which is on or near a site of its own, 4.8 Å from the nearest part of the defect", "neighbours_in_r²SCAN": "3 Si at 1.75 to 1.76 Å", "Bader_charge_in_r²SCAN_e": -2.31, "against": "the line of N on the same kind of site in the perfect crystal", "shift_eV": {"r²SCAN": 0.23, "HSE06": 0.24, "PBEsol": 0.24}, "shift_from_the_mean_line_of_all_its_sites_eV": {"r²SCAN": 0.33, "HSE06": 0.34, "PBEsol": 0.33}, "agreement_between_methods": "The three methods agree on the sign. They span 0.01 eV, or 4% of their mean size.", "parts_in_r²SCAN_eV": {"initial_state": 0.34, "screening": -0.11}, "alignment_and_images_included_in_r²SCAN_eV": 0.08, "reference_sites_in_r²SCAN": [{"is_this_atom's": true, "share": 0.75, "neighbours": "3 Si at 1.73 to 1.74 Å", "Bader_charge_e": -2.31, "shift_from_the_mean_eV": 0.1}, {"share": 0.25, "neighbours": "3 Si at 1.73 Å", "Bader_charge_e": -2.31, "shift_from_the_mean_eV": -0.3}]}], "structure_in_r²SCAN": {"shape": "One As lies 0.91 Å from a 3-fold site of N, with 3 Si at 2.16 to 2.19 Å and 2 N at 2.78 to 2.79 Å. The site of N that holds As is of kind 1 of 2, which has 3 Si at 1.73 to 1.74 Å in the perfect crystal.", "largest_force_eV_per_Å": 0.02, "triplet_above_the_closed_shell_at_this_structure_and_k_point_eV": 4.7, "nearest_and_most_shifted_atoms": {"columns": "atom, x, y and z (Å from the defect's middle), Bader charge (e), and initial-state shift (eV; As 3d, N 1s and Si 2p) from its own site in the perfect crystal, or for one of the defect's own atoms from its reference", "rows": ["As1 0.000 0.000 0.000 -1.64 -5.26", "Si2 2.130 0.385 -0.003 +2.89 -0.14", "Si3 -0.583 -1.363 1.610 +2.83 -0.39", "Si4 -0.582 -1.362 -1.611 +2.83 -0.39", "N5 1.969 1.225 1.537 -2.30 -0.08", "N6 1.970 1.225 -1.542 -2.30 -0.07", "N7 -2.227 -0.782 1.524 -2.31 -0.25", "N8 -2.226 -0.782 -1.527 -2.31 -0.25", "Si9 -2.933 -0.254 -0.002 +3.07 +0.16", "N10 0.318 -0.811 2.990 -2.31 +0.06", "N11 0.321 -0.811 -2.990 -2.31 +0.06", "N12 3.255 -0.878 -0.008 -2.33 +0.13", "N13 0.724 3.300 0.000 -2.31 +0.10", "Si14 1.758 0.191 2.919 +3.08 +0.11", "N15 -3.080 1.486 0.000 -2.31 +0.09", "Si16 1.762 0.191 -2.925 +3.08 +0.11", "N17 2.089 -3.047 -1.448 -2.31 +0.17", "Si18 -2.968 -0.215 2.951 +3.09 -0.18", "Si19 -2.968 -0.215 -2.954 +3.09 -0.18", "N20 4.499 1.531 -0.005 -2.31 +0.34"]}, "references": {"As_Si(+1)": "One As lies on a 4-fold site of Si, with 4 N at 1.78 Å."}, "primitive_cell_Å": ["0.0000 0.0000 -2.9061", "3.8027 -6.5865 0.0000", "-7.6055 0.0000 0.0000"], "supercell_matrix": [[0, 2, 1], [0, 1, -1], [-4, -1, 0]], "nearest_image_Å": 13.2}, "run_times": ["r²SCAN relaxation in VASP, with core levels and a triplet's single point, 2 runs (168 atoms): 653 to 933 s each on 16 vCPUs (AMD EPYC).", "r²SCAN relaxation of the perfect cell in VASP, with core levels and Bader charges (168 atoms): 447 s on 16 vCPUs (AMD EPYC).", "r²SCAN single point in VASP, and its Bader charges in critic2, 3 runs (168 atoms): 202 to 354 s each on 16 vCPUs (AMD EPYC).", "r²SCAN single points without a core hole and with each, in VASP, from a semilocal warm-up, 4 runs (168 atoms): 372 to 740 s each on 16 vCPUs (AMD EPYC).", "HSE06 single point without a core hole, in VASP, from a semilocal warm-up, 3 runs (168 atoms): 684 to 1,122 s each on 16 vCPUs (AMD EPYC, Intel Xeon).", "HSE06 single point with a core hole, in VASP, from a semilocal warm-up, 7 runs (168 atoms): 711 to 873 s each on 16 vCPUs (AMD EPYC, Intel Xeon).", "PBEsol single points without a core hole and with each, in VASP, from a semilocal warm-up, 4 runs (168 atoms): 148 to 309 s each on 16 vCPUs (AMD EPYC, Intel Xeon).", "PBEsol single point without a core hole, in VASP, from a semilocal warm-up (168 atoms): 168 s on 16 vCPUs (AMD EPYC)."]}